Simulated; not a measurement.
{"formula": "Sr2Mg6Al3", "space_group": "P-62m", "property": "orbital make-up of the electronic states", "method": {"name": "r²SCAN, with Löwdin's projections of the states", "program": "our DFT code", "known_error": "In our tests on 61 crystals, our DFT code and VASP agreed within 0.05 eV on a centre and 1 point on a share nine times in ten, but another choice of orbitals often changes a share by 10 to 60% of itself, and typically moves a centre by 0.1 eV, or by 0.3 for an early metal's d and 0.7 for a metal's p."}, "notes": ["Our DFT code projects the states on free atoms' orbitals, made orthogonal by Löwdin's method, and our own script averages over energy, so counts and shares are approximate.", "A shell's centre is the mean energy of the middle 80% of its filled states, over all its element's atoms, and its marks are the means around their 10% and 90% points. Its count includes its share of the bonds, so a formally empty shell has one too.", "Energies are from the Fermi level, and states are counted down to −17 eV. A shell may have gaps between its marks, so its centre is a mean and needn't be a level. Weight in a distant band can pull a mark far out, and the centre too.", "Densities of states are of both spins, and are converged to about 5%, except beside narrow peaks and in dips. Those at the Fermi level are averaged over about 0.1 eV, so beside a steep edge they take in its tail.", "The rest of the states lies in shells that aren't named, such as most elements' outer s, or in no orbital, as between the atoms. Most metals' empty p shells aren't projected on, so their neighbours' counts and shares take in part of that weight.", "The empty d shell of Sr is projected on for the shares, and not for the counts.", "The d shell of Sr is wide enough to take in part of the neighbours' states, so its weight at the Fermi level can be too high."], "values": {"filled_shells": {"Al 3p": {"electrons_per_atom": 3.5, "centre_eV": -1.48, "lower_mark_eV": -3.4, "upper_mark_eV": -0.3}}, "states_at_the_fermi_level_per_eV_per_atom": 0.57, "mean_states_per_eV_per_atom_in_ranges_from_the_fermi_level": {"−1.5 to 0 eV": 0.56, "−0.3 to 0 eV": 0.52, "0 to 0.3 eV": 0.53, "0 to 1.5 eV": 0.35}, "shares_at_the_fermi_level_percent": {"Al 3p": 50, "Sr 4d": 21, "the rest": 29}, "states_at_the_fermi_level_per_eV_per_atom_of_its_element": {"Sr 4d": 0.67, "Al 3p": 1.05}}, "structure": {"cell": {"a": 8.553, "c": 4.704}, "sites": [["Sr", "2c", "1/3", "2/3", 0], ["Mg", "3f", 0.2049, 0, 0], ["Mg", "3g", 0.7186, 0, 0.5], ["Al", "3g", 0.3807, 0, 0.5]], "relaxed_in": "r²SCAN", "starting_structure": "a calculated one from the Alexandria database"}, "ground_state": {"method": "r²SCAN", "program": "our DFT code", "energy_above_hull_meV_per_atom": 101, "magnetic_order": "none"}, "notes_on_the_results": {"notes": ["Within 1.5 eV of the Fermi level the density of states, per eV and atom and averaged over about 0.1 eV, is highest (0.77) at −0.45 eV. It stays above half of that from −1.78 to +0.33 eV, which reaches beyond those 1.5 eV. Within 1.5 eV of the Fermi level it is lowest (0.21) at +1.45 eV."]}, "run_times": {"this_property": ["Our DFT code, r²SCAN single point with density of states, 2 runs (11 atoms, 200 k-points, 1,134-point k-mesh for the density of states): 17 to 36 s each on 16 vCPUs.", "Of these, the runs added for the analysis of the shells (methods run: r²SCAN) used 9.6 vCPU-minutes.", "Of these, the runs added for the analysis of the Fermi level (methods run: r²SCAN) used 4.5 vCPU-minutes.", "A calculation may also rest on runs that weren't added for it."]}}